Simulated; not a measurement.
{"material": "amorphous Hf₀.₆Mg₀.₄O₁.₆ on Si", "family": "amorphous insulators on silicon, germanium and other cubic channels", "design": {"channel": "Si", "host": "Hf", "guest": "Mg", "share": 0.4, "nitrogen": 0}, "what": "one cell of amorphous Hf₀.₆Mg₀.₄O₁.₆", "formula": "Hf24Mg16O64", "method": "Quenched from the melt with the learned potential PET-MAD, which also gave the vibrations, and relaxed with its cell in r²SCAN (our DFT code). The gap with vibrations is from one snapshot, so its difference from the gap at rest is noisy. A gap is at Γ. It passes over one filled level for every 20 anions, and up to as many empty ones that are spread over fewer than ten atoms. The optical permittivity is from r²SCAN in VASP.", "check_against_measurements": {"summary": "This method failed its check, against internal photoemission from one group on 12 channels and photoemission from seven groups on silicon. Between channels, a change in the insulator's conduction edge over the channel's valence edge was 0.68 eV off (root mean square), where 0.5 was allowed and predicting no change gives 0.70. A change of insulator was 0.69 eV off for electrons, against 0.64, and 0.87 for holes, against 0.92. Without silica, both were about twice as far off as predicting no change. Against internal photoemission, the conduction edges of insulators other than silica lay 0.5 eV too low on silicon, on average, and 0.5 eV too high on germanium. Barriers for holes were 0.7 eV too high on average, and Al₂O₃'s and HfO₂'s on silicon 0.9 to 2.3 eV too high. Nine of the alloy channels weren't compared, SiGe among them. The channel's gap, which the barrier for electrons subtracts, is unchecked, as are the density, the permittivity and the bonds.", "properties": {}}, "caveats": ["By our own rule, a cell is partly crystallised if its cations' strongest Bragg peak is over half a perfect crystal's. Glassy ones have 0.15 to 0.4 of it, and some lie between.", "The hybrid's gaps of these glasses can miss those of real films by about 2 eV either way. Silica's is 9.9 eV against a measured 8.9 (Afanas'ev and Stesmans, 2000)."], "quench_ps": 13.8, "partly_crystallised": false, "density_g_cm3": 6.86, "optical_permittivity_zz": 3.514, "gap_ev": {"r2scan": 4.527, "hse06": 5.494, "dielectric_dependent_pbe0": 6.556, "dielectric_dependent_pbe0_with_vibrations": 6.189}, "cations": {"Hf": {"anions_around": 6.083, "median_bond_angstrom": 2.093}, "Mg": {"anions_around": 4.688, "median_bond_angstrom": 2.019}}, "largest_force_left_ev_angstrom": 0.021, "structure_from_learned_potential": {"lattice_angstrom": [[11.142, 0.0, 0.0], [0.0, 11.142, 0.0], [0.0, 0.0, 11.142]], "sites_fractional": [["Hf", 0.4947, 0.0724, 0.0846], ["O", 0.4197, 0.9213, 0.2258], ["O", 0.0634, 0.1968, 0.4491], ["Hf", 0.9015, 0.7385, 0.8937], ["Mg", 0.6088, 0.4696, 0.8179], ["O", 0.1831, 0.8812, 0.0936], ["O", 0.9074, 0.5535, 0.8999], ["Mg", 0.717, 0.8906, 0.9958], ["O", 0.6721, 0.1143, 0.7104], ["O", 0.3047, 0.7174, 0.6886], ["O", 0.2817, 0.9498, 0.8078], ["Mg", 0.4291, 0.2905, 0.9215], ["O", 0.9859, 0.3705, 0.334], ["O", 0.5559, 0.1308, 0.2625], ["Mg", 0.1602, 0.8963, 0.9205], ["Hf", 0.9281, 0.0759, 0.941], ["Mg", 0.0668, 0.8474, 0.3983], ["O", 0.1784, 0.448, 0.4605], ["Hf", 0.9973, 0.1936, 0.2672], ["Hf", 0.4088, 0.7596, 0.3502], ["O", 0.9307, 0.0002, 0.7002], ["Hf", 0.2313, 0.5933, 0.5603], ["Hf", 0.7313, 0.8197, 0.4123], ["O", 0.2624, 0.2597, 0.8922], ["O", 0.4283, 0.4711, 0.9503], ["O", 0.4093, 0.8802, 0.4787], ["O", 0.8053, 0.2251, 0.2276], ["Mg", 0.5241, 0.2998, 0.225], ["O", 0.1098, 0.723, 0.5364], ["O", 0.1924, 0.5271, 0.9198], ["O", 0.6339, 0.9702, 0.4289], ["O", 0.3067, 0.095, 0.3747], ["Hf", 0.0068, 0.8439, 0.6444], ["Hf", 0.8299, 0.1283, 0.6342], ["O", 0.1544, 0.9529, 0.5672], ["Mg", 0.5046, 0.0874, 0.7132], ["O", 0.5458, 0.307, 0.7942], ["O", 0.6814, 0.726, 0.5635], ["Mg", 0.4508, 0.7868, 0.0909], ["Hf", 0.0273, 0.3608, 0.5249], ["O", 0.0154, 0.731, 0.2704], ["Hf", 0.3331, 0.8879, 0.6439], ["Hf", 0.4492, 0.5179, 0.1183], ["Mg", 0.7586, 0.3576, 0.1131], ["Mg", 0.2097, 0.3948, 0.2839], ["O", 0.9793, 0.1552, 0.0862], ["Hf", 0.0409, 0.5128, 0.0158], ["O", 0.0361, 0.4535, 0.6947], ["O", 0.5521, 0.2474, 0.0534], ["Mg", 0.9187, 0.8426, 0.16], ["Hf", 0.9547, 0.55, 0.3056], ["Hf", 0.1686, 0.7179, 0.1687], ["Hf", 0.6661, 0.2018, 0.8823], ["O", 0.1522, 0.2502, 0.2008], ["O", 0.0526, 0.8109, 0.815], ["O", 0.8616, 0.5048, 0.1557], ["O", 0.5449, 0.9111, 0.0218], ["O", 0.8517, 0.2019, 0.8246], ["O", 0.915, 0.906, 0.9938], ["O", 0.3555, 0.7571, 0.9432], ["O", 0.9324, 0.5216, 0.487], ["O", 0.3184, 0.0964, 0.0924], ["O", 0.7335, 0.0712, 0.9922], ["O", 0.4869, 0.098, 0.8942], ["O", 0.8844, 0.2999, 0.6258], ["O", 0.8993, 0.8422, 0.4882], ["O", 0.3782, 0.3944, 0.2272], ["Mg", 0.4363, 0.9132, 0.8818], ["O", 0.0303, 0.3529, 0.9181], ["O", 0.7408, 0.8009, 0.8475], ["Mg", 0.6172, 0.7675, 0.728], ["Mg", 0.4694, 0.0179, 0.3801], ["O", 0.3507, 0.0901, 0.6325], ["O", 0.7974, 0.9258, 0.2609], ["O", 0.7534, 0.4905, 0.709], ["O", 0.1604, 0.2439, 0.6592], ["O", 0.1171, 0.5285, 0.1917], ["O", 0.0659, 0.0121, 0.2899], ["O", 0.7406, 0.3696, 0.9311], ["O", 0.8997, 0.7032, 0.7007], ["O", 0.7934, 0.7392, 0.0818], ["O", 0.3492, 0.6633, 0.1848], ["Hf", 0.7312, 0.0832, 0.3129], ["Hf", 0.7029, 0.6282, 0.1846], ["O", 0.0427, 0.6943, 0.0336], ["O", 0.2923, 0.4891, 0.7038], ["O", 0.5619, 0.6525, 0.077], ["O", 0.4992, 0.9004, 0.7181], ["Hf", 0.1758, 0.3849, 0.7919], ["O", 0.3596, 0.6242, 0.4478], ["Hf", 0.239, 0.9977, 0.2277], ["Hf", 0.2069, 0.1182, 0.5217], ["Mg", 0.2322, 0.1171, 0.7896], ["Hf", 0.8118, 0.6051, 0.59], ["O", 0.6156, 0.4531, 0.1859], ["O", 0.5882, 0.7354, 0.3038], ["O", 0.8245, 0.1223, 0.4552], ["O", 0.2277, 0.8228, 0.3147], ["Hf", 0.8837, 0.3889, 0.7999], ["O", 0.1034, 0.0718, 0.9038], ["O", 0.7971, 0.647, 0.3455], ["Mg", 0.1596, 0.1948, 0.0295], ["Hf", 0.3622, 0.6154, 0.8356], ["O", 0.5297, 0.6226, 0.7832]]}, "structure_after_r2scan": {"lattice_angstrom": [[11.113, 0.12, 0.22], [0.12, 11.218, 0.053], [0.22, 0.053, 11.067]], "sites_fractional": [["Hf", 0.4957, 0.0693, 0.0809], ["O", 0.4221, 0.9201, 0.223], ["O", 0.0651, 0.2003, 0.4581], ["Hf", 0.9007, 0.7373, 0.8884], ["Mg", 0.6065, 0.4779, 0.8295], ["O", 0.1613, 0.8894, 0.0968], ["O", 0.905, 0.555, 0.9013], ["Mg", 0.7171, 0.8924, 0.9928], ["O", 0.672, 0.1208, 0.7044], ["O", 0.2956, 0.7171, 0.6949], ["O", 0.2744, 0.9493, 0.8135], ["Mg", 0.4233, 0.2948, 0.9233], ["O", 0.9849, 0.3718, 0.3391], ["O", 0.5589, 0.124, 0.2575], ["Mg", 0.138, 0.9059, 0.9205], ["Hf", 0.9195, 0.0842, 0.9529], ["Mg", 0.0645, 0.8435, 0.3886], ["O", 0.181, 0.4537, 0.4573], ["Hf", 0.9943, 0.1941, 0.2809], ["Hf", 0.4086, 0.7579, 0.3495], ["O", 0.9292, 0.0027, 0.6814], ["Hf", 0.2343, 0.5932, 0.5611], ["Hf", 0.7341, 0.8177, 0.4095], ["O", 0.2601, 0.2592, 0.8924], ["O", 0.4245, 0.473, 0.9561], ["O", 0.4078, 0.8774, 0.4782], ["O", 0.8025, 0.2292, 0.2311], ["Mg", 0.5312, 0.2945, 0.2248], ["O", 0.1168, 0.7269, 0.5295], ["O", 0.19, 0.5249, 0.9178], ["O", 0.6373, 0.9712, 0.4294], ["O", 0.3088, 0.0931, 0.3719], ["Hf", 0.007, 0.845, 0.638], ["Hf", 0.832, 0.1353, 0.626], ["O", 0.1596, 0.9537, 0.5755], ["Mg", 0.5088, 0.0725, 0.7094], ["O", 0.5491, 0.3187, 0.7996], ["O", 0.6814, 0.728, 0.5647], ["Mg", 0.4609, 0.7787, 0.0902], ["Hf", 0.0325, 0.3657, 0.5282], ["O", 0.0208, 0.7286, 0.2639], ["Hf", 0.3286, 0.885, 0.6471], ["Hf", 0.4555, 0.513, 0.1225], ["Mg", 0.7689, 0.3605, 0.1162], ["Mg", 0.2117, 0.3912, 0.2803], ["O", 0.9784, 0.1459, 0.1003], ["Hf", 0.0352, 0.5144, 0.0182], ["O", 0.0362, 0.4547, 0.6978], ["O", 0.541, 0.2469, 0.0508], ["Mg", 0.9264, 0.8345, 0.1479], ["Hf", 0.9605, 0.5522, 0.3063], ["Hf", 0.1773, 0.7192, 0.1546], ["Hf", 0.6601, 0.2055, 0.8799], ["O", 0.1499, 0.247, 0.2036], ["O", 0.0509, 0.8133, 0.8074], ["O", 0.8715, 0.5046, 0.154], ["O", 0.5426, 0.9067, 0.0135], ["O", 0.8491, 0.2016, 0.8256], ["O", 0.9132, 0.9101, 0.9847], ["O", 0.3417, 0.7507, 0.9606], ["O", 0.9389, 0.529, 0.4892], ["O", 0.3163, 0.0891, 0.0865], ["O", 0.7224, 0.0736, 0.0013], ["O", 0.4883, 0.0985, 0.8894], ["O", 0.8836, 0.3064, 0.6265], ["O", 0.8983, 0.8352, 0.4836], ["O", 0.3831, 0.3897, 0.2312], ["Mg", 0.4236, 0.9108, 0.8874], ["O", 0.0258, 0.3543, 0.9236], ["O", 0.7406, 0.8023, 0.8443], ["Mg", 0.6145, 0.7661, 0.7325], ["Mg", 0.4711, 0.0135, 0.3777], ["O", 0.3528, 0.0864, 0.6319], ["O", 0.8046, 0.9225, 0.2557], ["O", 0.7539, 0.4976, 0.7168], ["O", 0.1665, 0.2487, 0.6579], ["O", 0.1219, 0.5289, 0.1877], ["O", 0.0716, 0.0155, 0.3081], ["O", 0.7395, 0.3699, 0.9373], ["O", 0.9039, 0.7019, 0.6984], ["O", 0.7959, 0.7387, 0.0775], ["O", 0.3561, 0.658, 0.189], ["Hf", 0.7339, 0.079, 0.307], ["Hf", 0.7068, 0.6256, 0.182], ["O", 0.043, 0.6963, 0.028], ["O", 0.295, 0.4884, 0.7037], ["O", 0.5709, 0.6435, 0.0709], ["O", 0.4936, 0.8946, 0.7215], ["Hf", 0.1758, 0.3849, 0.7913], ["O", 0.3703, 0.6234, 0.4542], ["Hf", 0.2392, 0.9956, 0.2286], ["Hf", 0.2094, 0.1161, 0.5226], ["Mg", 0.2332, 0.1188, 0.7893], ["Hf", 0.8131, 0.6086, 0.5931], ["O", 0.6222, 0.4498, 0.1894], ["O", 0.5906, 0.7371, 0.2978], ["O", 0.831, 0.1241, 0.4446], ["O", 0.2305, 0.8185, 0.3066], ["Hf", 0.8816, 0.3902, 0.8037], ["O", 0.0921, 0.0815, 0.8981], ["O", 0.7992, 0.6463, 0.3419], ["Mg", 0.1544, 0.1928, 0.031], ["Hf", 0.3518, 0.6157, 0.8404], ["O", 0.5223, 0.627, 0.7901]]}, "run_times": ["r²SCAN and HSE06 on the channel's crystal in our DFT code (8 atoms): 26 s on 16 vCPUs (Intel Xeon).", "melt, quench and vibrations of the glass with PET-MAD, 6 runs (104 atoms): 1,534 to 2,556 s each on 4 vCPUs (AMD EPYC).", "r²SCAN relaxation of the glass in our DFT code, 6 runs (104 atoms): 89 to 651 s each on 16 vCPUs (AMD EPYC, Intel Xeon).", "levels of the glass in our DFT code, once with HSE06 and twice with dielectric-dependent PBE0, 6 runs (104 atoms): 507 to 1,567 s each on 16 vCPUs (AMD EPYC, Intel Xeon).", "melt and quench of the insulator on the channel with PET-MAD, 10 runs (221 atoms): 489 to 1,217 s each on 16 vCPUs (AMD EPYC, Intel Xeon).", "r²SCAN relaxation of the stack in our DFT code, 10 runs (221 atoms): 156 to 453 s each on 16 vCPUs (AMD EPYC, Intel Xeon)."]}